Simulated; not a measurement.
{"formula": "Ru3Rh", "space_group": "P-6m2", "property": "relaxed structure and formation energy", "method": {"name": "r²SCAN", "program": "dft", "known_error": "On alloys and other crystals with few anions or none in our tests, it missed measured formation enthalpies by 0.05 eV per atom and volumes by 1.5% on average. Its competing phases and elements may have used any of our builds. Put on one zero, their energies agreed within 0.13 meV per atom in nine of ten, but about one magnetic run in fifty ended in another state."}, "notes": ["A learned potential took the relaxation's first steps, and DFT finished it. No distortion of lower symmetry was looked for, except any that an order of spins or orbitals brings, so the crystal may be unstable against one.", "The hull is built from a list of measured and predicted phases of these elements, in the same method. Most of those were relaxed by a learned potential and then loosely by DFT, which in a few left the potential's cell as it was.", "In our tests the cohesive energies of 22 transition metals missed by 0.4 eV per atom on average, and a compound carries its elements' errors in proportion.", "The states at the Fermi level are averaged over about 0.1 eV.", "A label such as Ru1 counts that element's sites, in the structure's order.", "The formation energy is relative to hcp Ru and fcc Rh."], "structure": {"cell": {"a": 2.704, "c": 8.563}, "sites": [["Ru", "1a", 0, 0, 0], ["Ru", "2h", "1/3", "2/3", 0.2446], ["Rh", "1b", 0, 0, 0.5]], "relaxed_in": "r²SCAN", "before_relaxation": {"source": "a calculated one from the Alexandria database", "space_group": "P-6m2", "cell": {"a": 2.731, "c": 8.656}, "sites": [["Ru", "1a", 0, 0, 0], ["Ru", "2h", "1/3", "2/3", 0.2444], ["Rh", "1b", 0, 0, 0.5]]}}, "values": {"formation_energy_eV_per_atom": -0.004, "energy_above_hull_meV_per_atom": 2, "cohesive_energy_eV_per_atom": 6.09, "band_gap_eV": 0.0, "states_at_fermi_level_per_eV_per_atom": 0.79, "unenhanced_sommerfeld_coefficient_mJ_per_K2_per_mol_of_atoms": 1.87, "density_g_per_cm3": 12.44, "volume_Å3_per_atom": 13.55, "magnetic_order": "none", "dimensions_of_bonding": 3, "is_polar": false, "nearest_neighbours_Å": {"Ru–Ru": 2.61, "Ru–Rh": 2.69}, "neighbours": {"Ru1": "12 Ru (6 at 2.61 and 6 at 2.70 Å) [anticuboctahedron]", "Ru2": "9 Ru (3 at 2.61 and 6 at 2.70 Å) and 3 Rh at 2.69 Å [anticuboctahedron]", "Rh": "6 Ru at 2.69 Å and 6 Rh at 2.70 Å [anticuboctahedron]"}, "lowest_mixture_of_other_formulas": [{"formula": "Ru2Rh", "space_group": "Cmcm", "share_of_atoms": 0.75, "formation_energy_eV_per_atom": -0.008, "structure_is_from": "Alexandria"}, {"formula": "Ru", "share_of_atoms": 0.25}], "energy_above_that_mixture_meV_per_atom": 2}, "notes_on_the_results": {"notes": ["Another structure of this formula, one from the Materials Project in space group P6_3/mmc, lies 10 meV per atom above the crystal.", "No lower state came from starting with parallel or opposed spins."]}, "run_times": {"relaxation_and_ground_state": ["The learned potential PET-MAD, first guess at the structure, which DFT may not use (4 atoms): 12 s on 4 vCPUs (AMD EPYC).", "r²SCAN single point, 9 runs: from 6 s (4 atoms, 676 k-points, light settings) to 39 s (8 atoms, 392 k-points, spin-polarised, light settings) on 4 vCPUs (Intel Xeon), summing to 2.8 min.", "r²SCAN relaxation (4 atoms, 980 k-points, 5 steps): 16 s on 4 vCPUs (Intel Xeon).", "r²SCAN relaxation (4 atoms, 4,608 k-points, 6 steps): 16 s on 16 vCPUs (Intel Xeon).", "r²SCAN single point with band energies (4 atoms, 1,125 k-points, bands at 305 k-points): 14 s on 4 vCPUs (Intel Xeon).", "Together these used 18 vCPU-minutes."]}}